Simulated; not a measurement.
{"formula": "Y2Ru5InSi2", "space_group": "P4/mbm", "property": "Mössbauer parameters", "of": {"nucleus": "99Ru"}, "method": {"name": "r²SCAN", "program": "dft", "known_error": "In our tests its isomer shifts missed 11 measured ones by 0.06 mm/s on average, of a range of 1.9."}, "notes": ["The parameters are for atoms at rest. Velocities are for the γ ray of 89.4 keV. The coupling is eQVzz, for the excited level's tabulated quadrupole moment Q of +231 mb (Stone, IAEA, INDC(NDS)-0833, 2021). A site's number counts its element's sites in the structure's order.", "The isomer shift is against Ru metal, from the density at the nucleus by a straight line that is fitted to the measured shifts of 11 sites. Four of those are complex ions, which we calculated in salts of our own choice. We haven't compared this nucleus's calculated couplings with measured ones.", "Spin–orbit coupling is left out, which can move the gradients at and beside In. In our tests it moved some heavy elements' by next to nothing, and Bi's in Bi₂Se₃ by over half."], "caution": "Some of these results are doubtful; see the notes after them.", "values": {"sites": {"Ru1": {"isomer_shift_mm_per_s": -0.31, "quadrupole_coupling_mm_per_s": 0.5, "Vzz_1e21_V_per_m2": 6.5, "asymmetry": 0.53, "Vzz_axis": "along c"}, "Ru2": {"isomer_shift_mm_per_s": -0.49, "quadrupole_coupling_mm_per_s": null}}, "mean_isomer_shift_mm_per_s": -0.45}, "structure": {"cell": {"a": 10.043, "c": 3.266}, "sites": [["Y", "4g", 0.1741, 0.6741, 0], ["Ru", "2c", 0, 0.5, 0.5], ["Ru", "8j", 0.0692, 0.215, 0.5], ["In", "2a", 0, 0, 0], ["Si", "4g", 0.3749, 0.8749, 0]], "relaxed_in": "r²SCAN", "starting_structure": "a calculated one from the Alexandria database"}, "ground_state": {"method": "r²SCAN", "program": "dft", "energy_above_hull_meV_per_atom": 2, "magnetic_order": "none"}, "notes_on_the_results": {"notes": ["At Ru2 the quadrupole coupling comes out as 0.17 mm/s in size. That isn't given as a value, since a coarser mesh of k-points changes it by 0.04 mm/s.", "By Löwdin's projections, Ru1's d orbitals hold 7.55 electrons, and dxy + dx²−y² − (dxz + dyz)/2 − dz² is +0.15, with z along the axis of Vzz. These counts move charge from anions to cations, so they compare only between sites with like neighbours, and to about 0.03 electron. A positive imbalance makes Vzz more positive, but uneven p orbitals, which aren't counted, often outweigh it."]}, "run_times": {"this_property": ["r²SCAN single point with electric field gradients, 2 runs (20 atoms): 15 s (288 k-points) and 18 s (600 k-points) on 16 vCPUs.", "r²SCAN single point (20 atoms, 288 k-points): 11 s on 16 vCPUs (AMD EPYC).", "Together these used 12 vCPU-minutes."]}}